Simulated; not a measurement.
{"series": "Selective deposition: a molecule's loss from a layer of PhSH [benzenethiol] on amorphous Si₃N₄ with 4.3 NH₂ and 4.3 NH per nm², by each co-reactant", "what_changes": "the co-reactant", "about": "These values are gathered from the members' own records, and the series may have further members that aren't given here. A pair of members is compared in the methods that have both. The methods disagree on it if two put it in opposite orders, each by more than any stated margin, and it's otherwise too close to tell if one is within that margin. Signs are counted likewise. A percentage is null where the mean size is within the margin. Agreement between methods doesn't show that they're right.", "quantities": [{"quantity": "the energy of the fastest reaction's top, from the reactants, in eV", "methods_and_checks": ["Each member is the first loss from one small, full layer, of a molecule from its better-held half (or of the nearest pairs, for a disulfide). A molecule's going back as it came is left out of the losses by heat. Which sorts were searched depends on what lies near those molecules, such as a proton of the face's, so a difference between members may be their packings' doing. A lower path, or another reaction altogether, may exist. Plane-wave PAW DFT on slabs in the DFT code. Learned potentials proposed the structures, r²SCAN+rVV10 converged them, and any other method is a single point on those. Energies have no zero-point terms. The fastest of the searched reactions is taken for each member, by transition-state theory at 250 °C and 10 Pa, so its sort can change along the series. No rate can exceed the gas's collisions with a site. A star marks what is bound to the surface, and an amorphous face is one small patch, whose sites may not be typical. A product can fall back until its by-product leaves, or until a further step uses it up, which is assumed to take a second. An H atom that splits off an arriving molecule on a metal is assumed not to return. This method's transition states missed our check against measurements: r²SCAN+rVV10 put 18 of 19, mostly of small molecules on silicon and metals, lower against the gas than experiments do, and was off by 0.38 eV on average (76% of their mean size, or 3.7 decades in a rate at 250 °C), and rev-vdW-DF2 by 0.30 eV (59%). A second check judged r²SCAN+rVV10's mean errors by pass marks that we fixed beforehand. Its measurements are mostly of small molecules, and its desorptions mostly of weakly bound ones, near 200 K. The 55 free-energy barriers to desorption from metals were 22% off, mostly too high, which passes, but is no better than guessing one value for all (rev-vdW-DF2 was 30% off, mostly too low, and misses). Without Au and Ag r²SCAN+rVV10's error is 32%, which would miss. The 31 on bare oxides and graphite were 18% off, which passes (rev-vdW-DF2 was 29% off, and misses). The 20 prefactors of desorption were 1.5 decades off, mostly too high, which only just passes, but is no better than guessing one value for all. The 16 free-energy barriers to a first reaction on metals were 26% off, mostly too low, which misses (rev-vdW-DF2 was 26% off, mostly too low, and misses). The 14 free-energy barriers to a layer's decomposition on metals were 51% off, mostly too high, which misses, and is no better than guessing one value for all (rev-vdW-DF2 was 50% off, and misses). The worst was four times too high, in a perfect layer that left its fragments no free site, and 3 more layers gave no value. The 10 chances that a precursor reacts at a collision were 4.2 decades off, too high in 8, which misses, and is no better than guessing one value for all (rev-vdW-DF2 was 4.0 decades off, too high in 8, and misses). About half of those references are our estimates from the dose that saturates a face, whereas the calculation is for its best site. The 12 chances that H₂ or CH₄ reacts at a collision with a metal were 1.6 decades off, too high in 12, which passes (rev-vdW-DF2 was 1.0 decades off, too high in 10, and passes). The 43 full layers' densities were 27% off, which misses. On metals the outcome was right for 42 of 43 molecules that react on heating, and 18 of 27 that leave whole, which misses. Another 5 of its slowest cases hadn't ended. No rate was checked for a precursor of Mo, Ru or Hf, on a native oxide, or for any precursor on a layer. These are calculated steps on ideal slabs, and no forecast of whether or where a film grows, even where the methods agree. A rule that we built on such steps called 22 of 50 published cases of selective deposition rightly (44%), where always saying “no selectivity” gets 25."], "members": [{"member": "H₂ [hydrogen]", "note": "C₆H₅S* + H₂ → PhSH + H*. The layer is crowded, in that its weakest molecule gains 0.4 eV less than a lone one in r²SCAN+rVV10. Any one molecule's loss can relieve that, so a fast loss may only thin the layer.", "r²SCAN+rVV10": 2.15, "rev-vdW-DF2": 2.07, "optB88-vdW": 2.12, "HSE06-D3(BJ)": 2.2, "ωB97M-V": 2.42}, {"member": "H₂O [water]", "note": "C₆H₅S* + H₂O → PhSH + OH*. The layer is crowded, in that its weakest molecule gains 0.4 eV less than a lone one in r²SCAN+rVV10. Any one molecule's loss can relieve that, so a fast loss may only thin the layer.", "r²SCAN+rVV10": 0.84, "rev-vdW-DF2": 0.83, "optB88-vdW": 0.81, "HSE06-D3(BJ)": 1.07, "ωB97M-V": 1.0}], "agreement": {"margin": 0.03, "all methods": {"on_each_member's_sign": {"agree": 2, "disagree": 0}, "on_each_pair's_order": {"agree": 1, "disagree": 0}}, "rev-vdW-DF2 against r²SCAN+rVV10": {"on_each_member's_sign": {"agree": 2, "disagree": 0}, "on_each_pair's_order": {"agree": 1, "disagree": 0}, "mean_difference": -0.045, "mean_absolute_difference_as_percent_of_the_mean_size": 3.0, "mean_absolute_difference_in_changes_between_members_as_percent_of_their_mean_size": 5.3}, "optB88-vdW against r²SCAN+rVV10": {"on_each_member's_sign": {"agree": 2, "disagree": 0}, "on_each_pair's_order": {"agree": 1, "disagree": 0}, "mean_difference": -0.03, "mean_absolute_difference_as_percent_of_the_mean_size": 2.0, "mean_absolute_difference_in_changes_between_members_as_percent_of_their_mean_size": 0.0}, "HSE06-D3(BJ) against r²SCAN+rVV10": {"on_each_member's_sign": {"agree": 2, "disagree": 0}, "on_each_pair's_order": {"agree": 1, "disagree": 0}, "mean_difference": 0.14, "mean_absolute_difference_as_percent_of_the_mean_size": 9.4, "mean_absolute_difference_in_changes_between_members_as_percent_of_their_mean_size": 13.7}, "ωB97M-V against r²SCAN+rVV10": {"on_each_member's_sign": {"agree": 2, "disagree": 0}, "on_each_pair's_order": {"agree": 1, "disagree": 0}, "mean_difference": 0.215, "mean_absolute_difference_as_percent_of_the_mean_size": 14.4, "mean_absolute_difference_in_changes_between_members_as_percent_of_their_mean_size": 8.4}}}, {"quantity": "the fastest reaction's barrier from the bound molecule, in eV", "methods_and_checks": ["Each member is the first loss from one small, full layer, of a molecule from its better-held half (or of the nearest pairs, for a disulfide). A molecule's going back as it came is left out of the losses by heat. Which sorts were searched depends on what lies near those molecules, such as a proton of the face's, so a difference between members may be their packings' doing. A lower path, or another reaction altogether, may exist. Plane-wave PAW DFT on slabs in the DFT code. Learned potentials proposed the structures, r²SCAN+rVV10 converged them, and any other method is a single point on those. Energies have no zero-point terms. The fastest of the searched reactions is taken for each member, by transition-state theory at 250 °C and 10 Pa, so its sort can change along the series. No rate can exceed the gas's collisions with a site. A star marks what is bound to the surface, and an amorphous face is one small patch, whose sites may not be typical. A product can fall back until its by-product leaves, or until a further step uses it up, which is assumed to take a second. An H atom that splits off an arriving molecule on a metal is assumed not to return. This method's transition states missed our check against measurements: r²SCAN+rVV10 put 18 of 19, mostly of small molecules on silicon and metals, lower against the gas than experiments do, and was off by 0.38 eV on average (76% of their mean size, or 3.7 decades in a rate at 250 °C), and rev-vdW-DF2 by 0.30 eV (59%). A second check judged r²SCAN+rVV10's mean errors by pass marks that we fixed beforehand. Its measurements are mostly of small molecules, and its desorptions mostly of weakly bound ones, near 200 K. The 55 free-energy barriers to desorption from metals were 22% off, mostly too high, which passes, but is no better than guessing one value for all (rev-vdW-DF2 was 30% off, mostly too low, and misses). Without Au and Ag r²SCAN+rVV10's error is 32%, which would miss. The 31 on bare oxides and graphite were 18% off, which passes (rev-vdW-DF2 was 29% off, and misses). The 20 prefactors of desorption were 1.5 decades off, mostly too high, which only just passes, but is no better than guessing one value for all. The 16 free-energy barriers to a first reaction on metals were 26% off, mostly too low, which misses (rev-vdW-DF2 was 26% off, mostly too low, and misses). The 14 free-energy barriers to a layer's decomposition on metals were 51% off, mostly too high, which misses, and is no better than guessing one value for all (rev-vdW-DF2 was 50% off, and misses). The worst was four times too high, in a perfect layer that left its fragments no free site, and 3 more layers gave no value. The 10 chances that a precursor reacts at a collision were 4.2 decades off, too high in 8, which misses, and is no better than guessing one value for all (rev-vdW-DF2 was 4.0 decades off, too high in 8, and misses). About half of those references are our estimates from the dose that saturates a face, whereas the calculation is for its best site. The 12 chances that H₂ or CH₄ reacts at a collision with a metal were 1.6 decades off, too high in 12, which passes (rev-vdW-DF2 was 1.0 decades off, too high in 10, and passes). The 43 full layers' densities were 27% off, which misses. On metals the outcome was right for 42 of 43 molecules that react on heating, and 18 of 27 that leave whole, which misses. Another 5 of its slowest cases hadn't ended. No rate was checked for a precursor of Mo, Ru or Hf, on a native oxide, or for any precursor on a layer. These are calculated steps on ideal slabs, and no forecast of whether or where a film grows, even where the methods agree. A rule that we built on such steps called 22 of 50 published cases of selective deposition rightly (44%), where always saying “no selectivity” gets 25."], "members": [{"member": "H₂ [hydrogen]", "note": "C₆H₅S* + H₂ → PhSH + H*. The layer is crowded, in that its weakest molecule gains 0.4 eV less than a lone one in r²SCAN+rVV10. Any one molecule's loss can relieve that, so a fast loss may only thin the layer.", "r²SCAN+rVV10": 2.21, "rev-vdW-DF2": 2.14, "optB88-vdW": 2.21, "HSE06-D3(BJ)": 2.28, "ωB97M-V": 2.5}, {"member": "H₂O [water]", "note": "C₆H₅S* + H₂O → PhSH + OH*. The layer is crowded, in that its weakest molecule gains 0.4 eV less than a lone one in r²SCAN+rVV10. Any one molecule's loss can relieve that, so a fast loss may only thin the layer.", "r²SCAN+rVV10": 1.19, "rev-vdW-DF2": 1.12, "optB88-vdW": 1.13, "HSE06-D3(BJ)": 1.37, "ωB97M-V": 1.25}], "agreement": {"margin": 0.03, "all methods": {"on_each_member's_sign": {"agree": 2, "disagree": 0}, "on_each_pair's_order": {"agree": 1, "disagree": 0}}, "rev-vdW-DF2 against r²SCAN+rVV10": {"on_each_member's_sign": {"agree": 2, "disagree": 0}, "on_each_pair's_order": {"agree": 1, "disagree": 0}, "mean_difference": -0.07, "mean_absolute_difference_as_percent_of_the_mean_size": 4.1, "mean_absolute_difference_in_changes_between_members_as_percent_of_their_mean_size": 0.0}, "optB88-vdW against r²SCAN+rVV10": {"on_each_member's_sign": {"agree": 2, "disagree": 0}, "on_each_pair's_order": {"agree": 1, "disagree": 0}, "mean_difference": -0.03, "mean_absolute_difference_as_percent_of_the_mean_size": 1.8, "mean_absolute_difference_in_changes_between_members_as_percent_of_their_mean_size": 5.9}, "HSE06-D3(BJ) against r²SCAN+rVV10": {"on_each_member's_sign": {"agree": 2, "disagree": 0}, "on_each_pair's_order": {"agree": 1, "disagree": 0}, "mean_difference": 0.125, "mean_absolute_difference_as_percent_of_the_mean_size": 7.4, "mean_absolute_difference_in_changes_between_members_as_percent_of_their_mean_size": 10.8}, "ωB97M-V against r²SCAN+rVV10": {"on_each_member's_sign": {"agree": 2, "disagree": 0}, "on_each_pair's_order": {"agree": 1, "disagree": 0}, "mean_difference": 0.175, "mean_absolute_difference_as_percent_of_the_mean_size": 10.3, "mean_absolute_difference_in_changes_between_members_as_percent_of_their_mean_size": 22.5}}}, {"quantity": "the fastest reaction's effective free-energy barrier G at 250 °C and 10 Pa, in eV, such that its rate for a site is (kT/h) exp(−G/kT)", "methods_and_checks": ["Each member is the first loss from one small, full layer, of a molecule from its better-held half (or of the nearest pairs, for a disulfide). A molecule's going back as it came is left out of the losses by heat. Which sorts were searched depends on what lies near those molecules, such as a proton of the face's, so a difference between members may be their packings' doing. A lower path, or another reaction altogether, may exist. Plane-wave PAW DFT on slabs in the DFT code. Learned potentials proposed the structures, r²SCAN+rVV10 converged them, and any other method is a single point on those. Energies have no zero-point terms. The fastest of the searched reactions is taken for each member, by transition-state theory at 250 °C and 10 Pa, so its sort can change along the series. No rate can exceed the gas's collisions with a site. A star marks what is bound to the surface, and an amorphous face is one small patch, whose sites may not be typical. A product can fall back until its by-product leaves, or until a further step uses it up, which is assumed to take a second. An H atom that splits off an arriving molecule on a metal is assumed not to return. This method's transition states missed our check against measurements: r²SCAN+rVV10 put 18 of 19, mostly of small molecules on silicon and metals, lower against the gas than experiments do, and was off by 0.38 eV on average (76% of their mean size, or 3.7 decades in a rate at 250 °C), and rev-vdW-DF2 by 0.30 eV (59%). A second check judged r²SCAN+rVV10's mean errors by pass marks that we fixed beforehand. Its measurements are mostly of small molecules, and its desorptions mostly of weakly bound ones, near 200 K. The 55 free-energy barriers to desorption from metals were 22% off, mostly too high, which passes, but is no better than guessing one value for all (rev-vdW-DF2 was 30% off, mostly too low, and misses). Without Au and Ag r²SCAN+rVV10's error is 32%, which would miss. The 31 on bare oxides and graphite were 18% off, which passes (rev-vdW-DF2 was 29% off, and misses). The 20 prefactors of desorption were 1.5 decades off, mostly too high, which only just passes, but is no better than guessing one value for all. The 16 free-energy barriers to a first reaction on metals were 26% off, mostly too low, which misses (rev-vdW-DF2 was 26% off, mostly too low, and misses). The 14 free-energy barriers to a layer's decomposition on metals were 51% off, mostly too high, which misses, and is no better than guessing one value for all (rev-vdW-DF2 was 50% off, and misses). The worst was four times too high, in a perfect layer that left its fragments no free site, and 3 more layers gave no value. The 10 chances that a precursor reacts at a collision were 4.2 decades off, too high in 8, which misses, and is no better than guessing one value for all (rev-vdW-DF2 was 4.0 decades off, too high in 8, and misses). About half of those references are our estimates from the dose that saturates a face, whereas the calculation is for its best site. The 12 chances that H₂ or CH₄ reacts at a collision with a metal were 1.6 decades off, too high in 12, which passes (rev-vdW-DF2 was 1.0 decades off, too high in 10, and passes). The 43 full layers' densities were 27% off, which misses. On metals the outcome was right for 42 of 43 molecules that react on heating, and 18 of 27 that leave whole, which misses. Another 5 of its slowest cases hadn't ended. No rate was checked for a precursor of Mo, Ru or Hf, on a native oxide, or for any precursor on a layer. These are calculated steps on ideal slabs, and no forecast of whether or where a film grows, even where the methods agree. A rule that we built on such steps called 22 of 50 published cases of selective deposition rightly (44%), where always saying “no selectivity” gets 25."], "members": [{"member": "H₂ [hydrogen]", "note": "C₆H₅S* + H₂ → PhSH + H*. In r²SCAN+rVV10 that rate is 10^-18.0 s⁻¹. The layer is crowded, in that its weakest molecule gains 0.4 eV less than a lone one in r²SCAN+rVV10. Any one molecule's loss can relieve that, so a fast loss may only thin the layer.", "r²SCAN+rVV10": 3.22, "rev-vdW-DF2": 3.14, "optB88-vdW": 3.19, "HSE06-D3(BJ)": 3.28, "ωB97M-V": 3.49}, {"member": "H₂O [water]", "note": "C₆H₅S* + H₂O → PhSH + OH*. In r²SCAN+rVV10 that rate is 10^-7.3 s⁻¹. The layer is crowded, in that its weakest molecule gains 0.4 eV less than a lone one in r²SCAN+rVV10. Any one molecule's loss can relieve that, so a fast loss may only thin the layer.", "r²SCAN+rVV10": 2.11, "rev-vdW-DF2": 2.09, "optB88-vdW": 2.08, "HSE06-D3(BJ)": 2.34, "ωB97M-V": 2.27}], "agreement": {"margin": 0.05, "all methods": {"on_each_member's_sign": {"agree": 2, "disagree": 0}, "on_each_pair's_order": {"agree": 1, "disagree": 0}}, "rev-vdW-DF2 against r²SCAN+rVV10": {"on_each_member's_sign": {"agree": 2, "disagree": 0}, "on_each_pair's_order": {"agree": 1, "disagree": 0}, "mean_difference": -0.05, "mean_absolute_difference_as_percent_of_the_mean_size": 1.9, "mean_absolute_difference_in_changes_between_members_as_percent_of_their_mean_size": 5.4}, "optB88-vdW against r²SCAN+rVV10": {"on_each_member's_sign": {"agree": 2, "disagree": 0}, "on_each_pair's_order": {"agree": 1, "disagree": 0}, "mean_difference": -0.03, "mean_absolute_difference_as_percent_of_the_mean_size": 1.1, "mean_absolute_difference_in_changes_between_members_as_percent_of_their_mean_size": 0.0}, "HSE06-D3(BJ) against r²SCAN+rVV10": {"on_each_member's_sign": {"agree": 2, "disagree": 0}, "on_each_pair's_order": {"agree": 1, "disagree": 0}, "mean_difference": 0.145, "mean_absolute_difference_as_percent_of_the_mean_size": 5.4, "mean_absolute_difference_in_changes_between_members_as_percent_of_their_mean_size": 15.3}, "ωB97M-V against r²SCAN+rVV10": {"on_each_member's_sign": {"agree": 2, "disagree": 0}, "on_each_pair's_order": {"agree": 1, "disagree": 0}, "mean_difference": 0.215, "mean_absolute_difference_as_percent_of_the_mean_size": 8.1, "mean_absolute_difference_in_changes_between_members_as_percent_of_their_mean_size": 9.9}}}]}